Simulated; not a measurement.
{"formula": "CsTlIn2Br8", "space_group": "I-4", "property": "relaxed structure and formation energy", "method": {"name": "r²SCAN+rVV10", "program": "our DFT code"}, "notes": ["A learned potential took the relaxation's first steps, and DFT finished it. No distortion of lower symmetry was looked for, except any that an order of spins or orbitals brings, so the crystal may be unstable against one.", "The values with spin–orbit coupling rest on a further run, with no atom moved. All the others leave it out. In our tests on six compounds, our DFT code and VASP differed by 0.01 eV per atom on average in the coupling's effect on the formation energy.", "The hull is built from a list of measured and predicted phases of these elements, in the same method. Most of those were relaxed by a learned potential and then loosely by DFT, which in a few left the potential's cell as it was.", "Without spin–orbit coupling, which lowers free atoms of Tl, Pb, Bi and Po, the cohesive energy is too high.", "A label such as In1 counts that element's sites, in the structure's order.", "The formation energy is relative to bcc Cs, hcp Tl, fcc In and solid Br₂.", "Our list of phases has no other structure of this formula, so none was compared.", "Without spin–orbit coupling, the gap in r²SCAN+rVV10 of a halide of Tl or Pb is typically about 10% too narrow.", "With spin–orbit coupling a gap in r²SCAN+rVV10 is usually too narrow, so it needn't be nearer the real one than the gap without."], "values": {"formation_energy_eV_per_atom": -1.167, "energy_above_hull_meV_per_atom": 43, "cohesive_energy_eV_per_atom": 2.86, "band_gap_eV": 3.46, "gap_is_direct": false, "least_direct_gap_eV": 3.52, "density_g_per_cm3": 4.48, "volume_Å3_per_atom": 37.21, "magnetic_order": "none", "formation_energy_with_spin_orbit_eV_per_atom": -1.15, "band_gap_with_spin_orbit_eV": 3.28, "least_direct_gap_with_spin_orbit_eV": 3.33, "dimensions_of_bonding": 3, "is_polar": false, "nearest_neighbours_Å": {"In–Br": 2.53, "Tl–Br": 3.4, "Cs–Br": 3.54}, "neighbours": {"Cs": "8 Br (4 at 3.54 and 4 at 3.58 Å) [CsBr₈ triangular dodecahedron]", "Tl": "8 Br (4 at 3.40 and 4 at 3.45 Å) [TlBr₈ triangular dodecahedron]", "In1": "4 Br at 2.53 Å [InBr₄ tetrahedron]", "In2": "4 Br at 2.53 Å [InBr₄ tetrahedron, angles 106 to 116°]", "Br1": "1 In at 2.53 Å, 1 Tl at 3.45 Å and 1 Cs at 3.54 Å", "Br2": "1 In at 2.53 Å, 1 Tl at 3.40 Å and 1 Cs at 3.58 Å"}, "lowest_mixture_of_other_formulas": [{"formula": "Cs3In2Br9", "space_group": "P6_3/mmc", "share_of_atoms": 0.389, "formation_energy_eV_per_atom": -1.537, "structure_is_from": "Alexandria"}, {"formula": "InBr3", "space_group": "C2/m", "share_of_atoms": 0.333, "formation_energy_eV_per_atom": -1.007, "structure_is_from": "the Materials Project"}, {"formula": "Tl3InBr6", "space_group": "P4_2/m", "share_of_atoms": 0.278, "formation_energy_eV_per_atom": -0.996, "structure_is_by_analogy": true}], "energy_above_that_mixture_meV_per_atom": 43}, "structure": {"cell": {"a": 7.359, "c": 16.491}, "sites": [["Cs", "2a", 0, 0, 0], ["Tl", "2c", 0, 0.5, 0.25], ["In", "2b", 0, 0, 0.5], ["In", "2d", 0, 0.5, 0.75], ["Br", "8g", 0.1455, 0.2408, 0.4118], ["Br", "8g", 0.1637, 0.7403, 0.8315]], "relaxed_in": "r²SCAN+rVV10", "before_relaxation": {"source": "a calculated one from the Alexandria database", "space_group": "I-4", "cell": {"a": 7.503, "c": 17.696}, "sites": [["Cs", "2a", 0, 0, 0], ["Tl", "2c", 0, 0.5, 0.25], ["In", "2b", 0, 0, 0.5], ["In", "2d", 0, 0.5, 0.75], ["Br", "8g", 0.1325, 0.2457, 0.4173], ["Br", "8g", 0.1523, 0.7442, 0.8272]]}}, "notes_on_the_results": {"notes": ["Through its 8 Br, Tl shares corners with 8 In. Through its 4 Br, each In shares corners with 4 Tl. That count leaves out Cs.", "No moments survive from a start with parallel spins.", "The band gap is indirect, from a point near k = (0.13, 0.48, 0.08) to a point near k = (0.25, 0.36, 1). The least direct gap lies at a point near k = (0.25, 0.36, 1). Here k is in the reciprocal axes of the conventional cell."], "on_the_method": {"known_error": "On compounds with a large volume per atom in our tests, it missed measured formation enthalpies by 0.06 eV per atom and volumes by 1.7% on average. Its competing phases and elements may have used any of our builds. Put on one zero, their energies agreed within 0.13 meV per atom in nine of ten, but about one magnetic run in fifty ended in another state."}}, "run_times": {"relaxation_and_ground_state": ["The learned potential PET-MAD, first guess at the structure, which DFT may not use (12 atoms): 20 s on 4 vCPUs (AMD EPYC).", "Our DFT code, r²SCAN+rVV10 single point, 2 runs (12 atoms): 14 s (16 k-points) and 19 s (3×3×3 k-mesh, spin-polarised) on 4 vCPUs (Intel Xeon).", "Our DFT code, r²SCAN+rVV10 relaxation, 2 runs (12 atoms): 9 s (5×5×5 k-mesh, 2 steps) and 16 s (3×3×3 k-mesh, 6 steps) on 16 vCPUs (Intel Xeon).", "Our DFT code, r²SCAN+rVV10 single point with band energies, 3 runs (12 atoms, 3×3×3 k-mesh): from 10 s (bands at 26 k-points) to 15 s (bands at 45 k-points) on 16 vCPUs, summing to 35 s.", "Our DFT code, r²SCAN+rVV10+SOC single point with band energies, 2 runs (12 atoms, 16 k-points): 12 s (bands at 10 k-points) and 23 s (with a search for the band edges over many further k-points) on 16 vCPUs (Intel Xeon).", "Together these used 29 vCPU-minutes."]}}